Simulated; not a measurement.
{"formula": "Al2Se5", "space_group": "I4/m", "property": "refractive index and optical absorption", "method": {"name": "r²SCAN+rVV10 by independent particles, moved to HSE06's gap, without excitons, local fields, phonons or spin–orbit coupling", "program": "dft", "known_error": "In our tests on 54 crystals with direct gaps over 1.2 eV, it missed the refractive index measured below the gap by 3% on average, while Abbe numbers were about a quarter too high, and absorption near the edge was often only half the measured."}, "notes": ["Local fields, which are strong in a molecule or a molecular ion, would lower the index most along its bonds, and can halve the birefringence.", "The onsets share the error of HSE06's gap. In our tests on 150 semiconductors to which it gave 1 to 4 eV, HSE06 missed the measured gap by 0.3 eV on average, and was up to about 1 eV too narrow in ionic ones.", "Coordinates of k are in the reciprocal axes of the conventional cell.", "The remaining notes are on the crystal's structure and ground state.", "The gap in r²SCAN+rVV10 is typically 20 to 30% too narrow, by our tests."], "caution": "Some of these results are doubtful; see the notes after them.", "structure": {"cell": {"a": 7.3, "c": 6.389}, "sites": [["Al", "4d", 0, 0.5, 0.25], ["Se", "2a", 0, 0, 0], ["Se", "8h", 0.1728, 0.3223, 0]], "relaxed_in": "r²SCAN+rVV10", "starting_structure": "a guess, made by putting other elements into a known structure and scaling its cell"}, "values": {"refractive_index_at_long_wavelengths": 3.01, "electronic_permittivity": 9.07, "refractive_index_at_589_nm": 3.55, "refractive_index_at_589_nm_by_polarisation": {"across c": 3.96, "along c": 2.56}, "birefringence_at_long_wavelengths": 0.844, "birefringence_at_589_nm": 1.4, "abbe_number": null, "onset_of_direct_absorption_at_1_per_μm_eV": 2.53, "onset_above_band_gap_eV": 0.17, "onset_of_direct_absorption_at_10_per_μm_eV": 2.67, "direct_absorption_at_589_nm_per_μm": 0, "efficiency_of_an_ideal_solar_cell_0.5_μm_thick_by_direct_absorption_percent": 11.0}, "ground_state": {"method": "r²SCAN+rVV10", "program": "dft", "energy_above_hull_meV_per_atom": 51, "magnetic_order": "none"}, "notes_on_the_results": {"notes": ["Every transition is moved up by 0.41 eV, which makes the least direct gap 2.53 eV, as in HSE06. The band gap in HSE06 is 2.36 eV, and without phonons nothing is absorbed between the two.", "The transition across r²SCAN+rVV10's least direct gap, at a point near k = (0.26, 0.13, 0.08), is allowed: its Kane energy 2|p|²/m is 1.72 eV, as a mean over polarisations (2.5 across c and 0.09 along c).", "Some polarisation reaches 1 per μm at 2.53 eV, and at 2.69 eV all of them do, a spread of 0.16 eV. By axis, it is first reached at 2.53 eV across c and 2.69 eV along c.", "Up to 10 eV, the mean ε₂, smoothed by 0.1 eV, has peaks of 24 at 3.4 eV and 9.5 at 6.2 eV.", "The mean index rises by 0.9234 from 656 to 486 nm, for an Abbe number of 2.8, which doesn't count, since the crystal absorbs at or near those wavelengths.", "Sunlight (AM1.5G) offers 8.0 mA/cm² above the band gap of 2.36 eV, of which a film 500 nm thick on a mirror, with no reflection at its front, absorbs 5.8 by direct transitions. With only the radiative loss of a perfect absorber with that gap, a film's efficiency would be 11.0%.", "Spin–orbit coupling, which is left out, narrows the band gap by 0.06 eV, and may move the onsets by as much.", "The remaining notes are on the crystal's structure and ground state.", "Another structure of this formula, one built by analogy with a form of Al₂Te₅, in space group C2/m, lies 15 meV per atom below the crystal."]}, "run_times": {"this_property": ["HSE06 single point with band energies (7 atoms, 4×4×4 k-mesh, bands at 5 k-points): 13 s on 16 vCPUs (AMD EPYC).", "r²SCAN+rVV10 single point with independent-particle optics (7 atoms, 96 k-points, 48-point k-mesh for the optics, 75 bands, k·p interpolation between the k-points): 28 s on 4 vCPUs (AMD EPYC).", "r²SCAN+rVV10 single point with independent-particle optics (7 atoms, 96 k-points, 1 k-point for the optics, 13 empty bands): 12 s on 4 vCPUs (AMD EPYC).", "Together these used 6.1 vCPU-minutes."]}}